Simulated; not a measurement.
{"formula": "La4NSeS2", "space_group": "P2/m", "property": "Bader charges", "method": {"name": "r²SCAN, with Bader's analysis of the density", "program": "our DFT code", "known_error": "In our tests on over 100 crystals, our DFT code's and VASP's mean charges of an element differed by 0.01 e in the median, and by about 0.3 e at most, in perchlorates, where our DFT code's match a calculation with all the electrons."}, "notes": ["Sites are numbered by element in the order of the structure's list, and are given only where an element's atoms differ by 0.05 e or more.", "A Bader charge is not an oxidation state: in a salt it's usually smaller, and in an alloy it also counts how the atoms share the space.", "Our own script averages the atoms' charges, and gives any maximum of the density on a bond between two like atoms of a non-metal or metalloid to those atoms.", "Electrons between the atoms, as in an electride, count as an atom's unless the density has a maximum there."], "structure": {"cell": {"a": 7.087, "b": 4.059, "c": 7.231, "beta": 108.92}, "sites": [["La", "2m", 0.2399, 0, 0.7782], ["La", "2n", 0.2232, 0.5, 0.215], ["N", "1a", 0, 0, 0], ["Se", "1f", 0, 0.5, 0.5], ["S", "1e", 0.5, 0.5, 0], ["S", "1g", 0.5, 0, 0.5]], "relaxed_in": "r²SCAN", "starting_structure": "a calculated one from the Alexandria database"}, "values": {"mean_charges_e": {"La": 1.59, "N": -1.89, "Se": -1.44, "S": -1.52}, "charges_of_unlike_sites_e": {"La1": 1.56, "La2": 1.62, "S1": -1.58, "S2": -1.45}, "mean_basin_volumes_Å3": {"La": 22.5, "N": 19.0, "Se": 30.2, "S": 28.8}}, "ground_state": {"method": "r²SCAN", "program": "our DFT code", "energy_above_hull_meV_per_atom": 68, "magnetic_order": "none"}, "run_times": {"this_property": ["Our DFT code, r²SCAN single point with Bader charges (8 atoms, 420 k-points): 26 s on 16 vCPUs (AMD EPYC)."]}}